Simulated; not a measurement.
{"film": "amorphous Ga–Zn oxide (Ga:Zn = 1:5)", "defect": "an oxygen vacancy", "method": "Plane-wave PAW DFT in VASP 6.6.1, with the potentials In_d, Ga_d_GW, Zn, O and H, at 450 eV, in a periodic amorphous cell of about 72 metal atoms, made self-consistent at the one k-point (¼, ¼, ¼). Each run begins with a rough one in PBEsol, which in a charged cell gives a BRMIX warning, as it starts from neutral atoms. Every run is a single point at a structure that r²SCAN relaxed in our DFT code, in a cell that a learned potential had quenched. A defect's structure is a minimum from a search about one site. It needn't be the lowest there, nor its charge the stable one. The cell has one defect for about 100 O, and a uniform background cancels any charge. Its O are matched to the perfect film's by the least movement, which also names any vacant site, and a distance from the defect is from the nearest of that site and its H. r²SCAN and LAK are meta-GGAs, and HSE06 is a screened hybrid. A shift is a core electron's binding energy, as XPS sees it, less its element's mean in the perfect cell. An initial-state shift has no hole, and is that of the depth of r²SCAN's 1s level, for the metals too. A shift with the hole comes from the cost in total energy of taking an electron from one atom's O 1s, In 3d, Ga 2p or Zn 2p shell and out of the cell, while the valence electrons relax, without spin, and the atoms and the other core electrons are held. That cost less the 1s level's depth is set against its mean over eight O, or two atoms of that metal, drawn at random from the perfect cell, and the difference is added to the initial-state shift. A defect's cell is aligned with the perfect one on the levels of the half of the atoms that lie furthest from the defect. The atoms described are any hydroxyl's O, the nearest metal to any H on metal and, where electrons are trapped, the nearby metal or pair of metals whose spheres gain most s electrons in r²SCAN. Beside an H, those must also match the metals that hold the electrons in our DFT code. If that leaves no O or no metal, the most changed one is added, which is that within 4 Å whose 1s level the defect moves most, up or down. In, Ga and Zn count as bonded to O within 2.65, 2.35 and 2.5 Å, and to H within 2.45, 2.2 and 2.25, and H to O within 1.3.", "film's_making": "The film is modelled by 7 cubic, periodic and stoichiometric cells of 150 atoms, with no surface and no hydrogen of their own. A learned potential cooled each from a melt, at 30 K/ps from 1,900 to 700 K, at no pressure. Most compositions were cooled more slowly, but those like this one then tend to crystallise. 1 more of this film's cells was dropped for beginning to crystallise. r²SCAN relaxed the cells to zero pressure, though a cube keeps a shear stress of about 1 GPa, and aged them: it put a vacancy (neutral, and +2) or a proton at each O, or a hydride beside each metal atom, relaxed, undid that and relaxed again, and kept any form that was over 0.04 eV lower with no O–O or metal–metal bond. A wider search can still find lower ones. A sputtered or ALD film isn't made so, and its structure may differ.", "known_errors": "An initial-state shift can have the wrong sign beside a defect: in our first 450 or so defects, r²SCAN's hole added 0.4 to 1.0 eV at a hydroxyl, and took 0.3 to 1.0 eV from a metal with trapped electrons, 0.2 ± 0.1 from a hydride's metal and 0.1 ± 0.2 from an O beside a vacancy. Beside a charged defect that was alone, with no free carriers, the shifts would be roughly 0.2 eV higher for each positive charge and lower for each negative one, which can be 100% of them, and that isn't added. The few drawn atoms leave the zero of the shifts with a hole unsure by about 0.04 eV, or 8% of a shift of 0.5 eV. In five defects' cells, a cutoff of 600 eV or four k-points moved r²SCAN's shifts by at most 0.01 eV, or 2% of their mean size. Between gases, such shifts were within about 5% of those of PySCF with all electrons, though each metal had only two or three gases. No larger cell was tried, and no second code has repeated a film.", "lab_check": "Against hydroxyls' measured O 1s shifts in eight crystalline hydroxides and oxyhydroxides, r²SCAN's were 14% (0.16 eV) off on average, mostly too small, which passes our bar of 25%. LAK's and HSE06's were 12% off. In amorphous InGaZnO₄, ZnGa₂O₄ and ZnAl₂O₄, seven separations of O 1s from a metal's line, less the same in that metal's own oxide, were 92% (0.23 eV) off in r²SCAN, which misses that bar, though the sources themselves scatter by 0.1 to 0.3 eV. The shifts of metal–metal bonds in GaSe and InSe had the right sign and were 33% too small, but are too few for a test. No shift at a vacancy or a hydride was checked.", "series": "XPS shifts: oxygen vacancies in amorphous Ga–Zn oxide (Ga:Zn = 1:5)", "cell": {"name": "cell 5, site 116", "atoms_with_no_defect": "Ga12 Zn60 O78", "side_Å": 12.34, "film's_density_g/cm³": 5.27}, "charge": "+2", "metals_about_the_vacant_site_in_the_perfect_film": "GaZn3", "atoms_within_4_Å_of_the_defect_or_described_below,_by_their_numbers_in_this_cell,_xyz_in_Å": "the vacant site: 0.00 0.00 0.00; Zn 49: 1.91 -1.29 -0.26; Zn 21: 0.20 1.21 2.02; Zn 68: -0.49 2.36 -0.79; O 146: 0.50 2.64 0.75; O 126: -1.76 0.99 2.06; O 96: 1.64 -1.20 -2.14; O 141: 0.98 -2.84 0.33; O 136: 1.43 -0.17 2.68; Ga 1: -0.84 -2.97 0.09; O 122: -1.54 -2.26 -1.48; O 108: -0.18 1.83 -2.54; O 78: -1.77 -2.19 1.43; O 114: 3.32 -0.38 0.59; Zn 25: -2.86 -0.62 1.75; Zn 24: 1.08 0.48 -3.23; Zn 60: -0.27 -1.89 -2.89; O 98: -2.39 2.58 -0.58; Zn 23: -3.36 -1.52 -1.28; Zn 34: -3.63 1.14 -1.07; Zn 66: -1.80 0.96 -3.40; Zn 28: -2.58 2.69 1.41", "about_this_form": ["The film doesn't go back once this defect is undone, so its changes include a lasting rearrangement."], "atoms": [{"line": "O 1s of atom 141", "is": "the most changed O within 4 Å", "neighbours_(and_how_many_O_each_metal_has)": "Ga at 1.84 Å (4 O), Zn at 1.91 Å (3 O), Zn at 1.99 Å (4 O)", "from_the_defect_Å": 3.03, "in_the_perfect_film": "Ga at 1.83 Å (4 O), Zn at 1.92 Å (4 O), Zn at 2.01 Å (4 O)", "moved_from_there_Å": 0.23, "initial-state_shift_in_r²SCAN_eV": 0.53, "of_which_the_change_from_the_perfect_film_eV": 0.85, "shift_with_the_hole_eV": {"r²SCAN": 0.48, "LAK": 0.5, "HSE06": 0.51}}, {"line": "Zn 2p of atom 49", "is": "the most changed metal within 4 Å", "neighbours": "O at 1.89, 1.90 and 1.91 Å; nearest metal Ga at 2.88 Å", "from_the_defect_Å": 2.32, "in_the_perfect_film": "O at 1.90, 1.93, 2.01 and 2.03 Å; nearest metal Ga at 2.63 Å", "moved_from_there_Å": 0.41, "initial-state_shift_in_r²SCAN_eV": 1.09, "of_which_the_change_from_the_perfect_film_eV": 1.06, "shift_with_the_hole_eV": {"r²SCAN": 1.01, "LAK": 1.01, "HSE06": 1.11}}], "other_atoms_within_4_Å": {"columns": "the atom (and its neighbours), its distance from the defect in Å, its initial-state shift in r²SCAN, and the change in that from the perfect film, in eV", "rows": ["Zn 21 (4 O, was 5 O) 2.37 0.14 0.50", "Zn 68 (3 O, was 4 O) 2.53 0.76 0.98", "O 146 (GaZn2) 2.79 0.36 0.75", "O 126 (Zn4) 2.88 -0.15 0.29", "O 96 (GaZn3) 2.95 0.45 0.26", "O 136 (GaZn2) 3.04 -0.05 0.24", "Ga 1 (4 O) 3.08 0.30 0.26", "O 122 (GaZn3) 3.11 0.43 -0.21", "O 108 (Zn4) 3.13 0.28 0.26", "O 78 (GaZn2, was GaZn3) 3.16 -0.44 -0.78", "O 114 (GaZn3) 3.39 0.91 0.30", "Zn 25 (4 O) 3.41 -0.29 -0.13", "Zn 24 (4 O) 3.44 0.02 -0.01", "Zn 60 (4 O) 3.46 0.16 -0.12", "O 98 (Zn4) 3.57 0.36 0.29", "Zn 23 (4 O) 3.90 0.19 -0.11", "Zn 34 (4 O) 3.96 -0.02 0.01", "Zn 66 (4 O) 3.96 0.08 -0.07", "Zn 28 (4 O) 3.99 -0.51 0.12"]}, "initial-state_shifts_in_r²SCAN_of_the_cell's_77_O": {"mean_change_from_the_perfect_film_of_the_10_within_4_Å_eV": 0.23, "greatest_eV": {"here": 1.0, "at_the_same_sites_in_the_perfect_film": 0.86}, "number_over_+0.8_eV": {"here": 4, "at_the_same_sites_in_the_perfect_film": 2}}, "rough_addition_to_the_shifts_beside_the_defect_if_it_were_alone,_with_no_background_or_free_carriers,_as_a_point_charge_in_the_film's_calculated_static_permittivity_eV": 0.49, "mean_seconds_for_one_hole_on_16_vCPUs,_with_the_last_two_starting_from_r²SCAN's_orbitals": {"the start in PBEsol": 162, "r²SCAN": 194, "LAK": 248, "HSE06": 2021}, "run_times": ["r²SCAN ground state, with core levels and field gradients, in VASP, 2 runs (149 to 150 atoms): 360 to 395 s each on 16 vCPUs (AMD EPYC, Intel Xeon).", "single points with a core hole in r²SCAN, then LAK, then HSE06, in VASP, 2 runs (149 atoms): 2,213 to 3,043 s each on 16 vCPUs (AMD EPYC, Intel Xeon).", "LAK ground state, with core levels and field gradients, in VASP (149 atoms): 317 s on 16 vCPUs (AMD EPYC).", "HSE06 ground state, with core levels and field gradients, in VASP (149 atoms): 2,305 s on 16 vCPUs (AMD EPYC)."]}